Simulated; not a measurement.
{"formula": "Co3Nb(PO4)4", "space_group": "Pm", "property": "Bader charges", "method": {"name": "r²SCAN+U (U = 2.3 eV on Co), with Bader's analysis of the density", "program": "our DFT code", "known_error": "In our tests on over 100 crystals, our DFT code's and VASP's mean charges of an element differed by 0.01 e in the median, and by about 0.3 e at most, in perchlorates, where our DFT code's match a calculation with all the electrons."}, "notes": ["Sites are numbered by element in the order of the structure's list, and are given only where an element's atoms differ by 0.05 e or more.", "A Bader charge is not an oxidation state: in a salt it's usually smaller, and in an alloy it also counts how the atoms share the space.", "Our own script averages the atoms' charges, and gives any maximum of the density on a bond between two like atoms of a non-metal or metalloid to those atoms.", "The remaining notes are on the crystal's structure and ground state.", "In our tests on oxides, the gap in r²SCAN with a U missed measured ones by 0.5 eV on average, and was about as often too wide as too narrow.", "r²SCAN+U can choose the wrong magnetic order, or give one to a crystal that really has none."], "structure": {"cell": {"a": 4.913, "b": 5.899, "c": 9.845, "beta": 90.84}, "sites": [["Co", "1a", 0, 0, 0], ["Co", "1a", 0.3856, 0, 0.4825], ["Co", "1b", 0.5191, 0.5, 0.0327], ["Nb", "1b", 0.9048, 0.5, 0.546], ["P", "1a", 0.566, 0, 0.1675], ["P", "1a", 0.8789, 0, 0.6797], ["P", "1b", 0.0536, 0.5, 0.8686], ["P", "1b", 0.319, 0.5, 0.355], ["O", "1a", 0.1777, 0, 0.6517], ["O", "1a", 0.257, 0, 0.1382], ["O", "1a", 0.6046, 0, 0.3209], ["O", "1a", 0.7989, 0, 0.8259], ["O", "1b", 0.1141, 0.5, 0.7065], ["O", "1b", 0.2914, 0.5, 0.2066], ["O", "1b", 0.6156, 0.5, 0.4074], ["O", "1b", 0.7493, 0.5, 0.8704], ["O", "2c", 0.1662, 0.3026, 0.4314], ["O", "2c", 0.1969, 0.2921, 0.9287], ["O", "2c", 0.7112, 0.2025, 0.0985], ["O", "2c", 0.7366, 0.207, 0.6016]], "relaxed_in": "r²SCAN+U (U = 2.3 eV on Co)", "starting_structure": "a calculated one from the Alexandria database"}, "values": {"mean_charges_e": {"Co": 1.62, "Nb": 2.91, "P": 3.87, "O": -1.45}, "charges_of_unlike_sites_e": {"Co1": 1.84, "Co2": 1.5, "Co3": 1.52, "O1": -1.51, "O2": -1.39, "O3": -1.5, "O4": -1.46, "O5": -1.31, "O6": -1.51, "O7": -1.43, "O8": -1.51, "O9": -1.44, "O10": -1.48, "O11": -1.47, "O12": -1.41}, "mean_basin_volumes_Å3": {"Co": 9.3, "Nb": 9.4, "P": 2.8, "O": 14.8}}, "ground_state": {"method": "r²SCAN+U", "program": "our DFT code", "energy_above_hull_meV_per_atom": 75, "magnetic_order": "antiferromagnetic", "kind_of_order_is_decided_in_this_method": false}, "run_times": {"this_property": ["Our DFT code, r²SCAN+U single point with Bader charges (48 atoms, 64 k-points, spin-polarised): 4.2 min on 16 vCPUs (AMD EPYC)."]}}